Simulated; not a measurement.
{"formula": "CsInO2", "space_group": "I-42d", "property": "relaxed structure and formation energy", "method": {"name": "r²SCAN", "program": "dft", "known_error": "On oxides and halides in our tests, it missed measured formation enthalpies by 0.07 eV per atom and volumes by 1% on average. Its competing phases and elements may have used any of our builds. Put on one zero, their energies agreed within 0.13 meV per atom in nine of ten, but about one magnetic run in fifty ended in another state."}, "notes": ["A learned potential took the relaxation's first steps, and DFT finished it. No distortion of lower symmetry was looked for, except any that an order of spins or orbitals brings, so the crystal may be unstable against one.", "The hull is built from a list of measured and predicted phases of these elements, in the same method. Most of those were relaxed by a learned potential and then loosely by DFT, which in a few left the potential's cell as it was.", "The formation energy is relative to bcc Cs, tetragonal In and O₂ molecules.", "The gap of an oxide of Zn, Cd, In or tetravalent Sn in r²SCAN is often half the real one."], "values": {"formation_energy_eV_per_atom": -1.677, "energy_above_hull_meV_per_atom": 2, "cohesive_energy_eV_per_atom": 3.87, "band_gap_eV": 2.48, "gap_is_direct": true, "least_direct_gap_eV": 2.48, "density_g_per_cm3": 5.52, "volume_Å3_per_atom": 21.02, "magnetic_order": "none", "dimensions_of_bonding": 3, "is_polar": false, "nearest_neighbours_Å": {"In–O": 2.06, "Cs–O": 3.04}, "neighbours": {"Cs": "8 O (4 at 3.04 and 4 at 3.61 Å)", "In": "4 O at 2.06 Å [InO₄ tetrahedron, angles 105 to 119°]", "O": "2 In at 2.06 Å (134° apart) and 4 Cs (2 at 3.04 and 2 at 3.61 Å)"}, "shortest_distances_of_other_pairs_Å": {"Cs–Cs": 3.8, "Cs–In": 3.8, "In–In": 3.8}, "lowest_mixture_of_other_formulas": [{"formula": "CsIn3O5", "space_group": "Pnma", "share_of_atoms": 0.562, "formation_energy_eV_per_atom": -1.796, "structure_is_from": "the Materials Project"}, {"formula": "Cs3InO3", "space_group": "P2_1/c", "share_of_atoms": 0.438, "formation_energy_eV_per_atom": -1.528, "structure_is_from": "the Materials Project"}], "energy_above_that_mixture_meV_per_atom": 2}, "structure": {"cell": {"a": 6.335, "c": 8.382}, "sites": [["Cs", "4a", 0, 0, 0], ["In", "4b", 0, 0, 0.5], ["O", "8d", 0.374, 0.25, 0.125]], "relaxed_in": "r²SCAN", "before_relaxation": {"source": "a calculated one from the Alexandria database", "space_group": "I-42d", "cell": {"a": 6.394, "c": 8.555}, "sites": [["Cs", "4a", 0, 0, 0], ["In", "4b", 0, 0, 0.5], ["O", "8d", 0.3719, 0.25, 0.125]]}}, "notes_on_the_results": {"notes": ["Through its 4 O, In shares corners with 4 In (In–O–In 134°). That count leaves out Cs.", "Another structure of this formula, one from the Materials Project in space group P6_3/mmc, lies 41 meV per atom above the crystal.", "The relaxed crystal is itself among the listed phases, one from OQMD.", "No moments survive from a start with parallel spins.", "The band gap is direct, at Γ."]}, "run_times": {"relaxation_and_ground_state": ["The learned potential PET-MAD, first guess at the structure, which DFT may not use (8 atoms): 11 s on 4 vCPUs (AMD EPYC).", "r²SCAN single point, 2 runs (8 atoms): 12 s (75 k-points, spin-polarised) and 12 s (6×6×6 k-mesh) on 4 vCPUs (Intel Xeon).", "r²SCAN relaxation (8 atoms, 75 k-points, 4 steps): 12 s on 4 vCPUs (Intel Xeon).", "r²SCAN single point with band energies, 2 runs (8 atoms, 75 k-points): 7 s (bands at 3 k-points) and 17 s (bands at 59 k-points) on 4 vCPUs (Intel Xeon).", "Together these used 4.7 vCPU-minutes."]}}